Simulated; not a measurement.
{"property": "hyperfine couplings of a paramagnetic defect, as ESR and ENDOR would see them", "host": "α-Al₂O₃", "formula": "Al2O3", "defect": "Cr on a site of Al", "symbol": "Cr_Al", "charge": -1, "spin_S": "2", "method": "Every coupling is calculated by DFT, and not measured, in the plane-wave PAW program VASP 6.6.1 (a patched build), with the tensors as in Szász, Hornos, Marsman and Gali (Phys. Rev. B 88, 075202). Each is under its method's name: the screened hybrid HSE06; DD-PBE0, an unscreened hybrid with a share of 1/ε∞ = 0.322 of exact exchange (with ε∞ from r²SCAN in our DFT code); the meta-GGA r²SCAN; or the GGA PBEsol. With less exact exchange a trapped carrier tends to spread further. The cell has 190 sites, on r²SCAN's lattice from our DFT code, with the Γ point alone, a cutoff of 400 eV and the PAW files Al_GW, Cr_pv and O. The starting structure and the spin came from an earlier search over sites, shapes and spins, in r²SCAN and HSE06 in our DFT code. HSE06 relaxed it at that spin, aiming at forces under 0.05 eV/Å. Each method was then made self-consistent at that one structure and spin, from HSE06's orbitals. The contact term includes VASP's perturbative term for the core's polarisation at Cr and O, which VASP finds with a GGA's potential in every method. It leaves out the frozen core's polarisation at Al. No zero-field splitting is given, since this method can't give one for spins on heavier atoms or on separate anions. The calculation is scalar-relativistic, with no spin–orbit coupling, and so has no g shift and no orbital term. It has no vibrations either. Nuclear spins, moments and abundances are from EasySpin's table, after Stone (IAEA INDC(NDS)-0658 and 0650).", "lab_check": "For transition-metal guests' own nuclei, the method missed its check against 28 measured couplings: HSE06's median error in a coupling's size was 39%, with 8 within 30%. DD-PBE0's was 39%, r²SCAN's 51% and PBEsol's 48%. Even the 16 d³ and d⁵ ions of V to Fe, which have little orbital moment, were all too small in size in HSE06, by 30 to 57%. The 5 d⁷ and d⁸ ions of Co, Ni and Cu, whose orbital term is left out, were all too large, by 15 to 216%. For nuclei other than transition-metal guests' own, the method passed its check against 73 measured couplings of 45 centres: HSE06's median error in a coupling's size was 7%, with 65 within 30%. DD-PBE0's was 7%, r²SCAN's 10% and PBEsol's 19%. HSE06's median error in 16 measured quadrupole couplings' sizes was 8%, and 58 of 71 centres had the point group of their source's model. Signs weren't checked, and many of the measured values were read from abstracts or from others' tables. Another 8 measured centres have no finished calculation.", "known_error": "In tests in HSE06 on a few centres, the largest coupling of the atom with the most spin changed by up to 7% in a cell twice as large (5 centres, in SiC, AlN, Si₃N₄ and HfO₂), by up to 3% with a higher cutoff and finer grids (9 centres), and by under 1% when relaxed further (10). In the first two of those tests, weaker couplings changed by up to 11% and 6%. All of those were at the Γ point. For five more centres in smaller cells of InGaZnO₄, In₂O₃ and ZnO, three of them at a mean-value point, the higher cutoff and finer grids changed none by over 4%. In narrower gaps the spin reaches further, and the errors are larger: for Se⁺ in Si, in PBEsol, 512 sites on a mesh changed the nearest Si's coupling by about 20%, and a weaker one by over a factor of two. Each PAW file was tested on a few small radicals or free ions, against all-electron X2C in PySCF in the same functional, with the coupling's operator by our own code. Each isotope below has VASP's error in a for the worst test with s-like spin, and for the worst with pure p or d spin, whose a comes from polarisation alone, where there was such a test. Those errors are percentages of the all-electron HSE06 value, and a positive one lies on the side away from zero. With p or d spin, much of r²SCAN's and PBEsol's difference from HSE06 in a is this error in the core's treatment, so b and the atoms' spins compare the functionals more fairly. The field gradients weren't tested in that way. Quadrupole couplings of B, Zn, Ga, Ge and In may be somewhat off. Searching 47 defects again, with three times the random moves, found a state that was over 0.1 eV lower at 5 of their 154 stable charges (3%), all in oxides.", "definitions": "Couplings are for H = S·A·I, with the state's whole spin S, and include the sign of the isotope's magnetic moment. The isotropic part a is the contact term. The axial part b is half of the dipolar principal value of largest size, so an axial tensor has a + 2b along its axis and a − b across it. At g = 2, 28.0 MHz splits a line by 1 mT. Vzz is the electric field gradient's principal value of largest size, and η is |Vxx − Vyy|/|Vzz|. In the methods other than HSE06, b and Vzz are from the principal values whose axes lie nearest to HSE06's. An atom's spin is the net spin, in electrons, of all the space that is nearer to it than to any other atom, so a vacancy's is shared among its neighbours. The parts by angular momentum are those within its PAW sphere, which misses much of a diffuse orbital and can take in some of a neighbour's. Places are in Å from the defect's middle. They and the axes are in the Cartesian frame of the primitive cell below. A small v is a vacancy.", "notes": ["Spin lies in the d shell of Cr. Except in high-spin d⁵ and octahedral d³, the missing orbital term can change its couplings by up to a factor of three, or even their sign.", "The quadrupole coupling of Al may be somewhat too small, through its PAW file."], "structure_in_HSE06": {"in_words": "One Cr lies on a 6-fold site of Al, with 6 O at 1.97 to 2.20 Å.", "atoms_as_element_x_y_z_spin": ["Cr 0.00 0.00 0.00 3.64", "O 1.79 -0.12 0.80 0.04", "O -0.79 1.68 0.80 0.06", "O -1.04 -1.56 0.81 0.07", "O -1.48 -0.01 -1.44 0.02", "O 0.82 -1.31 -1.52 0.04", "O 0.77 1.37 -1.54 0.06"]}, "spin_on_all_atoms_by_element": {"HSE06": {"Al": 0.04, "Cr": 3.64, "O": 0.33}, "DD-PBE0": {"Al": 0.03, "Cr": 3.65, "O": 0.32}, "r²SCAN": {"Al": 0.04, "Cr": 3.61, "O": 0.35}, "PBEsol": {"Al": 0.06, "Cr": 3.55, "O": 0.4}}, "isotopes": {"⁵³Cr": {"I": "3/2", "γ/2π_MHz/T": -2.411, "Q_barn": -0.15, "natural_abundance_percent": 9.501, "tests_on_radicals": {"with pure d spin": {"all_electron_a_in_HSE06_MHz": 62.9, "VASP's_error_percent": {"HSE06": 1, "r²SCAN": 27, "PBEsol": 7}}}}, "¹⁷O": {"I": "5/2", "γ/2π_MHz/T": -5.774, "Q_barn": -0.0256, "natural_abundance_percent": 0.038, "tests_on_radicals": {"with s-like spin": {"all_electron_a_in_HSE06_MHz": -275, "VASP's_error_percent": {"HSE06": 3, "r²SCAN": 15, "PBEsol": 6}}, "with pure p spin": {"all_electron_a_in_HSE06_MHz": -58.8, "VASP's_error_percent": {"HSE06": 5, "r²SCAN": 69, "PBEsol": 19}}, "VASP's_error_in_b_in_HSE06_percent": 2}}, "²⁷Al": {"I": "5/2", "γ/2π_MHz/T": 11.103, "Q_barn": 0.1466, "natural_abundance_percent": 100.0, "tests_on_radicals": {"with s-like spin": {"all_electron_a_in_HSE06_MHz": 640, "VASP's_error_percent": {"HSE06": -1, "r²SCAN": -5, "PBEsol": 0}}, "with pure p spin": {"all_electron_a_in_HSE06_MHz": -118, "VASP's_error_percent": {"HSE06": 4, "r²SCAN": 11, "PBEsol": -4}}, "VASP's_error_in_b_in_HSE06_percent": 0}}}, "about_the_shells": "No symmetry was imposed on the runs. The approximate point group has those of the crystal's operations that keep the nearby atoms within 0.07 Å (0.2 Å in a flexible network, if its bonds match), and the main spins and their couplings within 15%, in HSE06 or on a mesh if one was run. Spins and tensors are averaged over it, since the supercell and its k-point often have less symmetry than the defect. Where they split like nuclei by more than that, the group found is too low. A shell is the nuclei of one element that lie about as far from the defect's middle and whose principal values match within about 5% of the largest, by symmetry or by chance. Its values are their mean, and its place, neighbours and axis are those of one of them. Only the defect's own atoms, those with the most spin and the most strongly coupled are given, and none that lies nearly as close to the defect's image in the next cell. The values are for one frozen structure, whose spin can be gathered on fewer atoms than ESR finds. A real centre that hops or tunnels between like distortions shows their average, and one on another of the host's sites may differ.", "approximate_point_group": "C1", "shells": [{"nucleus": "⁵³Cr", "count": 1, "role": "the defect's own and the one with the most spin in HSE06", "place_Å": "0.00 0.00 0.00", "neighbours": "6 O at 1.97 to 2.20 Å", "spin_on_each_atom": {"HSE06": 3.636, "DD-PBE0": 3.65, "r²SCAN": 3.611, "PBEsol": 3.547}, "spin_in_its_sphere_in_HSE06": {"s": 0.024, "p": 0.031, "d": 3.587}, "isotropic_a_MHz": {"HSE06": 31.9, "DD-PBE0": 33.3, "r²SCAN": 27.6, "PBEsol": 27.8}, "core's_part_of_a_in_HSE06_MHz": 51.5, "axial_b_MHz": {"HSE06": 6.99, "DD-PBE0": 7.08, "r²SCAN": 7.02, "PBEsol": 6.46}, "principal_values_in_HSE06_MHz": [45.9, 27.4, 22.4], "axis_of_b_in_HSE06": "0.82 -0.04 0.57", "quadrupole_coupling_eQVzz/h_MHz": {"HSE06": -37.6, "DD-PBE0": -38.3, "r²SCAN": -37.9, "PBEsol": -33.5}, "η_in_HSE06": 0.37}, {"nucleus": "¹⁷O", "count": 1, "place_Å": "0.77 1.37 -1.54", "from_the_nearest_atom_with_the_most_spin_Å": 2.2, "neighbours": "3 Al at 1.80 to 1.92 Å and 1 Cr at 2.20 Å", "spin_on_each_atom": {"HSE06": 0.055, "DD-PBE0": 0.054, "r²SCAN": 0.058, "PBEsol": 0.066}, "spin_in_its_sphere_in_HSE06": {"s": 0.005, "p": 0.024}, "isotropic_a_MHz": {"HSE06": -12.2, "DD-PBE0": -11.9, "r²SCAN": -14.2, "PBEsol": -14.6}, "core's_part_of_a_in_HSE06_MHz": 0.94, "axial_b_MHz": {"HSE06": -1.54, "DD-PBE0": -1.55, "r²SCAN": -1.59, "PBEsol": -1.57}, "principal_values_in_HSE06_MHz": [-15.2, -10.7, -10.5], "axis_of_b_in_HSE06": "-0.35 -0.61 0.71", "quadrupole_coupling_eQVzz/h_MHz": {"HSE06": 2.88, "DD-PBE0": 2.91, "r²SCAN": 2.69, "PBEsol": 2.6}, "η_in_HSE06": 0.65}, {"nucleus": "¹⁷O", "count": 1, "place_Å": "0.82 -1.31 -1.52", "from_the_nearest_atom_with_the_most_spin_Å": 2.17, "neighbours": "3 Al at 1.81 to 1.93 Å and 1 Cr at 2.17 Å", "spin_on_each_atom": {"HSE06": 0.044, "DD-PBE0": 0.043, "r²SCAN": 0.048, "PBEsol": 0.05}, "spin_in_its_sphere_in_HSE06": {"s": 0.003, "p": 0.015}, "isotropic_a_MHz": {"HSE06": -8.23, "DD-PBE0": -7.93, "r²SCAN": -10.4, "PBEsol": -9.48}, "core's_part_of_a_in_HSE06_MHz": 0.59, "axial_b_MHz": {"HSE06": -1.03, "DD-PBE0": -1.05, "r²SCAN": -1.11, "PBEsol": -0.95}, "principal_values_in_HSE06_MHz": [-10.3, -7.37, -7.03], "axis_of_b_in_HSE06": "-0.40 0.63 0.66", "quadrupole_coupling_eQVzz/h_MHz": {"HSE06": 2.66, "DD-PBE0": 2.69, "r²SCAN": 2.51, "PBEsol": 2.36}, "η_in_HSE06": 0.62}, {"nucleus": "¹⁷O", "count": 1, "place_Å": "-1.04 -1.56 0.81", "from_the_nearest_atom_with_the_most_spin_Å": 2.04, "neighbours": "3 Al at 1.79 to 1.91 Å and 1 Cr at 2.04 Å", "spin_on_each_atom": {"HSE06": 0.071, "DD-PBE0": 0.069, "r²SCAN": 0.076, "PBEsol": 0.085}, "spin_in_its_sphere_in_HSE06": {"s": 0.003, "p": 0.024}, "isotropic_a_MHz": {"HSE06": -7.78, "DD-PBE0": -7.84, "r²SCAN": -9.53, "PBEsol": -7.75}, "core's_part_of_a_in_HSE06_MHz": 1.07, "axial_b_MHz": {"HSE06": -0.94, "DD-PBE0": -0.96, "r²SCAN": -0.97, "PBEsol": -0.88}, "principal_values_in_HSE06_MHz": [-9.65, -7.08, -6.61], "axis_of_b_in_HSE06": "0.39 0.82 -0.41", "quadrupole_coupling_eQVzz/h_MHz": {"HSE06": 2.37, "DD-PBE0": 2.39, "r²SCAN": 2.25, "PBEsol": 2.16}, "η_in_HSE06": 0.74}, {"nucleus": "¹⁷O", "count": 1, "place_Å": "-0.79 1.68 0.80", "from_the_nearest_atom_with_the_most_spin_Å": 2.02, "neighbours": "3 Al at 1.80 to 1.91 Å and 1 Cr at 2.02 Å", "spin_on_each_atom": {"HSE06": 0.062, "DD-PBE0": 0.06, "r²SCAN": 0.067, "PBEsol": 0.072}, "spin_in_its_sphere_in_HSE06": {"s": 0.002, "p": 0.016}, "isotropic_a_MHz": {"HSE06": -4.39, "DD-PBE0": -4.43, "r²SCAN": -6.23, "PBEsol": -3.75}, "core's_part_of_a_in_HSE06_MHz": 0.77, "axial_b_MHz": {"HSE06": -0.46, "DD-PBE0": -0.49, "r²SCAN": -0.5, "PBEsol": -0.36}, "principal_values_in_HSE06_MHz": [-5.32, -4.2, -3.66], "axis_of_b_in_HSE06": "-0.23 0.81 0.55", "quadrupole_coupling_eQVzz/h_MHz": {"HSE06": 2.2, "DD-PBE0": 2.22, "r²SCAN": 2.09, "PBEsol": 1.98}, "η_in_HSE06": 0.86}, {"nucleus": "²⁷Al", "count": 1, "place_Å": "2.40 1.39 1.60", "from_the_nearest_atom_with_the_most_spin_Å": 3.2, "neighbours": "6 O at 1.81 to 1.99 Å", "spin_on_each_atom": {"HSE06": 0.003, "DD-PBE0": 0.003, "r²SCAN": 0.003, "PBEsol": 0.004}, "spin_in_its_sphere_in_HSE06": {"s": 0.001, "p": 0.001, "d": 0.001}, "isotropic_a_MHz": {"HSE06": 2.87, "DD-PBE0": 2.67, "r²SCAN": 3.23, "PBEsol": 4.0}, "axial_b_MHz": {"HSE06": 0.64, "DD-PBE0": 0.64, "r²SCAN": 0.64, "PBEsol": 0.64}, "principal_values_in_HSE06_MHz": [4.14, 2.29, 2.17], "axis_of_b_in_HSE06": "0.70 0.51 0.50", "quadrupole_coupling_eQVzz/h_MHz": {"HSE06": -3.43, "DD-PBE0": -3.47, "r²SCAN": -3.27, "PBEsol": -3.26}, "η_in_HSE06": 0.78}, {"nucleus": "²⁷Al", "count": 1, "place_Å": "2.40 -1.36 2.08", "from_the_nearest_atom_with_the_most_spin_Å": 3.46, "neighbours": "6 O at 1.86 to 1.99 Å", "spin_on_each_atom": {"HSE06": 0.003, "DD-PBE0": 0.003, "r²SCAN": 0.003, "PBEsol": 0.004}, "spin_in_its_sphere_in_HSE06": {"s": 0.001, "p": 0.001, "d": 0.001}, "isotropic_a_MHz": {"HSE06": 2.72, "DD-PBE0": 2.51, "r²SCAN": 3.13, "PBEsol": 3.94}, "axial_b_MHz": {"HSE06": 0.59, "DD-PBE0": 0.58, "r²SCAN": 0.59, "PBEsol": 0.61}, "principal_values_in_HSE06_MHz": [3.9, 2.16, 2.12], "axis_of_b_in_HSE06": "0.65 -0.45 0.61", "quadrupole_coupling_eQVzz/h_MHz": {"HSE06": -4.17, "DD-PBE0": -4.21, "r²SCAN": -3.99, "PBEsol": -3.98}, "η_in_HSE06": 0.44}, {"nucleus": "²⁷Al", "count": 1, "place_Å": "-0.01 2.78 2.08", "from_the_nearest_atom_with_the_most_spin_Å": 3.47, "neighbours": "6 O at 1.85 to 1.99 Å", "spin_on_each_atom": {"HSE06": 0.003, "DD-PBE0": 0.003, "r²SCAN": 0.003, "PBEsol": 0.004}, "spin_in_its_sphere_in_HSE06": {"s": 0.001, "p": 0.001, "d": 0.001}, "isotropic_a_MHz": {"HSE06": 2.73, "DD-PBE0": 2.51, "r²SCAN": 3.12, "PBEsol": 3.94}, "axial_b_MHz": {"HSE06": 0.57, "DD-PBE0": 0.57, "r²SCAN": 0.57, "PBEsol": 0.58}, "principal_values_in_HSE06_MHz": [3.87, 2.22, 2.11], "axis_of_b_in_HSE06": "0.10 0.77 0.63", "quadrupole_coupling_eQVzz/h_MHz": {"HSE06": -5.88, "DD-PBE0": -5.93, "r²SCAN": -5.67, "PBEsol": -5.65}, "η_in_HSE06": 0.24}], "agreement_between_methods": {"about": "Each is against HSE06. The overlap is 1 − Σ|s − s′|/Σ(|s| + |s′|) over all atoms, and is 1 where their spins are the same. The counts and the mean are over the shells above that have a principal value of 5 MHz or more in HSE06, and the mean is of the changes' sizes, in the principal value whose axis lies nearest to that of HSE06's largest.", "DD-PBE0": {"overlap_of_the_atoms'_spins": 1.0, "shells_with_the_same_sign_of_a": "5 of 5", "same_strongest_shell": true, "mean_change_in_the_largest_principal_value_percent": 2}, "r²SCAN": {"overlap_of_the_atoms'_spins": 0.99, "shells_with_the_same_sign_of_a": "5 of 5", "same_strongest_shell": true, "mean_change_in_the_largest_principal_value_percent": 20}, "PBEsol": {"overlap_of_the_atoms'_spins": 0.98, "shells_with_the_same_sign_of_a": "5 of 5", "same_strongest_shell": true, "mean_change_in_the_largest_principal_value_percent": 11}}, "host_crystal": {"space_group": "R-3c", "primitive_cell_Å": ["-4.7596 0.0000 0.0000", "2.3798 -4.1219 0.0000", "-2.3798 1.3740 4.3321"], "supercell_matrix": [[-2, -3, -1], [0, 2, -1], [3, 0, -1]], "nearest_image_Å": 12.7}, "run_times": ["a rough start in PBEsol or PBEsol+U, an HSE06 relaxation, and the couplings in HSE06 and then in the three other methods, in VASP (190 atoms): 4,126 s on 16 vCPUs (AMD EPYC)."]}